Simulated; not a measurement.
{"formula": "NiCu2Au", "space_group": "I4/mmm", "property": "Bader charges", "method": {"name": "r²SCAN, with Bader's analysis of the density", "program": "our DFT code", "known_error": "In our tests on over 100 crystals, our DFT code's and VASP's mean charges of an element differed by 0.01 e in the median, and by about 0.3 e at most, in perchlorates, where our DFT code's match a calculation with all the electrons."}, "notes": ["A Bader charge is not an oxidation state: in a salt it's usually smaller, and in an alloy it also counts how the atoms share the space.", "Our own script averages the atoms' charges, and gives any maximum of the density on a bond between two like atoms of a non-metal or metalloid to those atoms.", "Electrons between the atoms, as in an electride, count as an atom's unless the density has a maximum there.", "The values leave out spin–orbit coupling."], "structure": {"cell": {"a": 3.736, "c": 7.28}, "sites": [["Ni", "2a", 0, 0, 0], ["Cu", "4d", 0, 0.5, 0.25], ["Au", "2b", 0, 0, 0.5]], "relaxed_in": "r²SCAN", "starting_structure": "a calculated one from the Alexandria database"}, "values": {"mean_charges_e": {"Ni": 0.13, "Cu": 0.22, "Au": -0.57}, "mean_basin_volumes_Å3": {"Ni": 11.3, "Cu": 10.9, "Au": 17.6}}, "ground_state": {"method": "r²SCAN", "program": "our DFT code", "energy_above_hull_meV_per_atom": 55, "magnetic_order": "none"}, "run_times": {"this_property": ["Our DFT code, r²SCAN single point with Bader charges (4 atoms, 4,500 k-points): 30 s on 4 vCPUs (AMD EPYC)."]}}